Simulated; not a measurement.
{"formula": "TiB2", "space_group": "P6/mmm", "property": "an error bar on a formation energy", "method": {"name": "BEEF-vdW's ensemble, starting from the crystal as relaxed in r²SCAN", "program": "VASP 6.6.1", "settings": {"compare": "elements"}, "run_in": "BEEF-vdW", "as_run": ["Energies in BEEF-vdW, by VASP. Each spread is one standard deviation over its ensemble of functionals, with the structures and densities held.", "The crystal was relaxed again in BEEF-vdW, without spin, as its ground state had no moments, and its volume grew by 0.4%."], "by_quantity": ["formation energy: BEEF-vdW, with its ensemble's spread"], "in_general": "The crystal, its elements and competing phases are relaxed in BEEF-vdW, a trained functional with an ensemble of variants (Wellendorff et al., 2012). Of our 124 nonmagnetic compounds, 65% had a measured enthalpy within one spread. BEEF-vdW's formation enthalpies were 0.18 eV per atom too shallow for insulators, 0.12 for carbides, nitrides and borides, and about right for intermetallics. The spread misses errors that all variants share, as in NiO. VASP gives the energies, their parts, forces and stresses, and ASE makes the ensemble's members from the parts. Our own scripts step the structures to their minima, take differences between phases, and work out the members' spread and shares."}, "notes": ["Energies in BEEF-vdW, by VASP. Each spread is one standard deviation over its ensemble of functionals, with the structures and densities held.", "It wasn't set against any competing phase."], "structure": {"cell": {"a": 3.025, "c": 3.222}, "sites": [["Ti", "1a", 0, 0, 0], ["B", "2d", "1/3", "2/3", 0.5]], "relaxed_in": "r²SCAN", "starting_structure": "a measured one from the Crystallography Open Database"}, "values": {"formation_energy_in_BEEF-vdW_in_eV_per_atom": -1.061, "spread_of_the_formation_energy_over_BEEF-vdW's_ensemble_in_eV_per_atom": 0.096}, "notes_on_the_results": {"notes": ["The crystal was relaxed again in BEEF-vdW, without spin, as its ground state had no moments, and its volume grew by 0.4%.", "Formation energy: −1.061 eV per atom, with a spread of 0.096, from hcp Ti (space group P6_3/mmc) and α-rhombohedral B (space group R-3m)."], "on_the_method": {"uncertainty_of_the_calculation": {"formation energy": "0.1 eV per atom"}}}, "run_times": {"this_calculation": ["VASP, BEEF-vdW single point (3 atoms, 6×6×6 k-mesh, light settings): 10 s on 16 vCPUs (Intel Xeon).", "The learned potential PET-OMat, finite-difference Hessian to precondition DFT's relaxation, 2 runs (3 atoms): 11 to 13 s each on 4 vCPUs (Intel Xeon).", "VASP, BEEF-vdW relaxation, 2 runs (3 atoms, 3 steps): 1.7 min (5,100 k-points) and 6.1 min (900 k-points) on 16 vCPUs (AMD EPYC).", "VASP, BEEF-vdW single point with its error ensemble, 3 runs: from 23 s (3 atoms, 5,100 k-points) to 36 s (12 atoms, 6×6×6 k-mesh) on 16 vCPUs, summing to 89 s.", "Together these used 2.5 vCPU-hours."]}}